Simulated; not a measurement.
{"formula": "AgAsTeO6", "space_group": "P-31c", "property": "electronic permittivity and Born charges", "method": {"name": "HSE06 perturbation theory, with the ions held, on the structure from r²SCAN", "program": "dft", "known_error": "In our tests of HSE06 on 19 crystals without moments, the electronic permittivity was typically 2% from the measured one, and at worst 35% too low."}, "notes": ["The indices and the reflectance, at normal incidence, hold well below the gap and above the vibrations, and the polarisability is by Clausius and Mossotti's relation. A single permittivity is a mean over directions, and the single index and the reflectance follow from the mean electronic permittivity. The principal indices are listed lowest first, and the birefringence is their spread.", "Tensors have x along a and y in the plane of a and b, and a Born tensor is that of the atom at its site's listed position, with a row for each direction of the field.", "The structure's stability wasn't tested in HSE06.", "The values leave out spin–orbit coupling.", "The remaining notes are on the crystal's structure and ground state.", "r²SCAN puts Cu's and Ag's filled d levels too high, so such a compound's gap is typically 0.8 to 1.5 eV too narrow, and can close."], "caution": "Some of these results are doubtful; see the notes after them.", "structure": {"cell": {"a": 5.023, "c": 10.606}, "sites": [["Ag", "2b", 0, 0, 0], ["As", "2c", "1/3", "2/3", 0.25], ["Te", "2d", "2/3", "1/3", 0.25], ["O", "12i", 0.0135, 0.3848, 0.1504]], "relaxed_in": "r²SCAN", "starting_structure": "a calculated one from the Alexandria database"}, "values": {"electronic_permittivity": 3.62, "refractive_index": 1.9, "principal_refractive_indices": [1.773, 1.964, 1.964], "birefringence": 0.191, "reflectance_below_the_gap": 0.097, "electronic_polarisability_Å3_per_formula_unit": 12.9, "electronic_permittivity_tensor": [[3.86, 0, 0], [0, 3.86, 0], [0, 0, 3.14]], "born_charges_e": [{"site": "Ag", "mean": 1.47, "tensor": [[1.32, -0.03, 0], [0.03, 1.32, 0], [0, 0, 1.76]]}, {"site": "As", "mean": 4.32, "tensor": [[5.17, 0, 0], [0, 5.17, 0], [0, 0, 2.62]]}, {"site": "Te", "mean": 4.73, "tensor": [[5.55, 0, 0], [0, 5.55, 0], [0, 0, 3.1]]}, {"site": "O", "mean": -1.75, "tensor": [[-2.24, -0.51, 0.06], [-0.46, -1.77, -0.29], [0.13, -0.28, -1.25]]}]}, "ground_state": {"method": "r²SCAN", "program": "dft", "energy_above_hull_meV_per_atom": 0, "magnetic_order": "none"}, "notes_on_the_results": {"notes": ["Where the gap without exact exchange is narrow or closed, as it is here, HSE06's electronic permittivity can be far off."]}, "run_times": {"this_property": ["HSE06 single point (18 atoms, 48 k-points): 40 s on 16 vCPUs (Intel Xeon).", "HSE06 DFPT permittivity and Born charges with their ground state (18 atoms, 48 k-points, further k-points of its own for the field's response): 1.9 min on 32 vCPUs (Intel Xeon).", "Together these used 70 vCPU-minutes."]}}